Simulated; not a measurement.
{"formula": "CrFeGaC", "space_group": "P-3m1", "property": "magnetic ground state among collinear orders", "method": {"name": "r²SCAN", "program": "dft", "known_error": "On metals of V to Ni other than oxides and halides in our tests, it told rightly whether a magnet has a net moment or is an antiferromagnet in 82 of 96, made strong magnets' net moments 14% too large on average, and gave moments to 13 of 22 that have no magnetic order. Its competing phases and elements may have used any of our builds. Put on one zero, their energies agreed within 0.13 meV per atom in nine of ten, but about one magnetic run in fifty ended in another state."}, "notes": ["The moments are spins alone, and a site's is that within a sphere whose radius is about 0.4 of its atom's shortest bond.", "A label such as C2 counts that element's sites, in the structure's order.", "r²SCAN puts the magnetic metals Cr, Fe and Co too low in energy beside many of their compounds, so one that has been made can seem unstable, most of all where that element is among its competing phases.", "Plain r²SCAN's moments in the antiferromagnetic metals that we tested were about right where the measured ones are large, but 1 to 2 μB too high where those are about 2 μB or less. Plain r²SCAN also gives moments, small or large, to many metals that have no magnetic order."], "caution": "Some of these results are doubtful; see the notes after them.", "structure": {"cell": {"a": 2.916, "c": 12.338}, "sites": [["Cr", "2d", "1/3", "2/3", 0.0857], ["Fe", "2d", "1/3", "2/3", 0.4206], ["Ga", "2d", "1/3", "2/3", 0.7412], ["C", "1a", 0, 0, 0], ["C", "1b", 0, 0, 0.5]], "relaxed_in": "r²SCAN", "starting_structure": "a calculated one from the Open Quantum Materials Database"}, "values": {"magnetic_order": "antiferromagnetic", "kind_of_order_is_decided_in_this_method": true, "net_moment_μB_per_formula_unit": 0.0, "site_moments_μB": {"Cr": [2.01, -2.01], "Fe": [1.51, -1.51], "C2": [0.14, -0.14]}, "list_of_orders": [{"order": "the ground state's order (spins opposed in none of the Fe–Fe pairs at 2.63 Å, all of the Cr–Cr pairs at 2.76 Å and all of the Cr–Fe pairs at 4.06 Å)", "energy_meV_per_magnetic_atom": -12.7}, {"order": "spins opposed in none of the Fe–Fe pairs at 2.63 Å, all of the Cr–Cr pairs at 2.76 Å and half of the Cr–Fe pairs at 4.06 Å", "energy_meV_per_magnetic_atom": -9.4}, {"order": "spins opposed in 2/3 of the Fe–Fe pairs at 2.63 Å, 2/3 of the Cr–Cr pairs at 2.76 Å and none of the Cr–Fe pairs at 4.06 Å (1.4 μB on Cr and 1.9 μB on Fe)", "energy_meV_per_magnetic_atom": -6.6}, {"order": "parallel spins", "energy_meV_per_magnetic_atom": 0}, {"order": "Cr opposed to Fe (spins opposed in none of the Fe–Fe pairs at 2.63 Å, none of the Cr–Cr pairs at 2.76 Å and all of the Cr–Fe pairs at 4.06 Å)", "energy_meV_per_magnetic_atom": 8.5}, {"order": "spins opposed in all of the Fe–Fe pairs at 2.63 Å, all of the Cr–Cr pairs at 2.76 Å and all of the Cr–Fe pairs at 4.06 Å", "energy_meV_per_magnetic_atom": 23}]}, "ground_state": {"method": "r²SCAN", "program": "dft", "energy_above_hull_meV_per_atom": 117}, "notes_on_the_results": {"notes": ["By their coarse meshes of k-points, the list's energies can be several meV off.", "Spins are parallel out to 2.58 Å, and opposed in all of the Cr–Cr pairs at 2.70 Å and in none at 2.92 Å.", "This is the lowest state found from 24 collinear starts. The list's distances and energies, per Cr or Fe atom, are from rougher runs with fewer k-points, on the structure relaxed from parallel spins. With the two compared states relaxed and with the full k-points, this state lies 40 meV per Cr or Fe atom below parallel spins. The list leaves out further states, from +1.8 up.", "This order ends lower than in the list, after a relaxation that strains the crystal by up to 1.2% and shifts atoms by up to 0.05 Å."]}}